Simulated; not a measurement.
{"formula": "BaHg2F6", "space_group": "P-31m", "property": "band gap", "method": {"name": "HSE06, without phonons or spin–orbit coupling, but for the values that name the coupling", "program": "dft"}, "notes": ["HSE06's band edges were sought on its k-mesh, at points where the ground state's bands lie at or near their edges, and where its own levels pointed to a narrower gap. So a place that symmetry doesn't fix is usually taken from those bands, and is only rough.", "The change that spin–orbit coupling makes to the gap is from HSE06 made self-consistent with it.", "Coordinates of k are in the reciprocal axes of the conventional cell."], "structure": {"cell": {"a": 6.069, "c": 5.43}, "sites": [["Ba", "1a", 0, 0, 0], ["Hg", "2d", "1/3", "2/3", 0.5], ["F", "6k", 0.3507, 0, 0.2789]], "relaxed_in": "r²SCAN", "starting_structure": "a calculated one from the Alexandria database"}, "values": {"band_gap_eV": 4.14, "gap_type": "indirect", "valence_top_at": "near k = (0.67, −0.33, 0.12)", "conduction_bottom_at": "Γ", "least_direct_gap_eV": 4.41, "least_direct_gap_at": "Γ", "band_gap_with_spin_orbit_eV": 4.03, "least_direct_gap_with_spin_orbit_eV": 4.23}, "ground_state": {"method": "r²SCAN", "program": "dft", "energy_above_hull_meV_per_atom": 75, "band_gap_eV": 2.8, "band_gap_with_spin_orbit_eV": 2.69, "magnetic_order": "none"}, "notes_on_the_results": {"on_the_method": {"known_error": "In our tests on ten ionic halides to which it gave 4 to 6 eV, HSE06 was 1.1 to 2.6 eV narrower than the measured band gap."}}, "run_times": {"this_property": ["HSE06 single point with band energies, 2 runs (9 atoms): 8 s (3×3×3 k-mesh, bands at 1 k-point) and 20 s (80 k-points, bands at 3 k-points) on 16 vCPUs (Intel Xeon).", "HSE06+SOC single point with band energies (9 atoms, 3×3×3 k-mesh, bands at 1 k-point): 53 s on 16 vCPUs (Intel Xeon).", "Together these used 22 vCPU-minutes."]}}